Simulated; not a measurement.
{"formula": "V2MoTe6", "space_group": "C2/m", "property": "altermagnetism and spin splitting", "method": {"name": "r²SCAN+rVV10", "program": "dft", "known_error": "Its classing of a given order agreed with a second analysis for all 137 antiferromagnets in our tests, so it is as sure as the calculated order and structure."}, "notes": ["The values leave out spin–orbit coupling.", "The remaining notes are on the crystal's structure and ground state.", "A non-collinear magnetic order, of which none was calculated, may be lower.", "r²SCAN+rVV10 can give a metal moments that are too large, or that the real one lacks, and can choose the wrong order."], "caution": "The crystal's structure or ground state is in some doubt; see the notes after the results.", "structure": {"cell": {"a": 14.607, "b": 3.665, "c": 9.171, "beta": 109.63}, "sites": [["V", "4i", 0.3556, 0, 0.6993], ["Mo", "2a", 0, 0, 0], ["Te", "4i", 0.0116, 0, 0.307], ["Te", "4i", 0.2931, 0, 0.3775], ["Te", "4i", 0.3546, 0, 0.9818]], "relaxed_in": "r²SCAN+rVV10", "starting_structure": "a calculated one from the Open Quantum Materials Database"}, "values": {"is_altermagnet": false, "largest_spin_moment_within_a_sphere_μB": 1.46}, "ground_state": {"method": "r²SCAN+rVV10", "program": "dft", "energy_above_hull_meV_per_atom": 117, "magnetic_order": "antiferromagnetic"}, "notes_on_the_results": {"notes": ["In the calculated order, spins are opposed in half of the Mo–V pairs at 3.39 Å and in all of the Mo–Mo pairs at 3.66 Å. The real crystal's pattern can be another.", "It isn't an altermagnet, since a translation takes one spin's atoms to the other's, which makes the two spins' bands the same at every k-point. None of the orders that were searched is one.", "The remaining notes are on the crystal's structure and ground state.", "In its magnetic order, a distortion strains the crystal by up to 0.9% and shifts atoms by up to 0.03 Å, which is averaged out in the structure that is given."]}}